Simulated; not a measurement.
{"fragment": "H2O", "formula": "H2O", "covered_by": "Si*, 24 in the cell, or 15.3 a nm²", "face": "IrSi(011)", "about": "Part of a network of reactions for the thermal atomic layer deposition of IrSi on itself. The slab was cut from the crystal at rev-vdW-DF2's lattice (a = 5.556, b = 3.295, c = 6.265 Å), and is 7.4 Å thick, with its lowest 50% of atoms held and Si outermost. In rev-vdW-DF2 it had the lowest surface energy, by only 1 to 3%, of 38 endings of 9 low-index faces that aren't polar, each in its smallest cell, at chemical potentials midway between those of the film's equilibria with its two neighbouring solids. In rev-vdW-DF2's tests of this slab with Cl, CO and an adatom, a finer k-mesh than the energies' moved an energy of adsorption by up to 0.03 eV (1.6%), and more held layers by 0.07 eV (4.1%), where the percentages are of those energies' mean size.", "method": "Plane-wave PAW DFT in our DFT code. rev-vdW-DF2 made the structures and vibrations, from starts that learned potentials proposed, and r²SCAN+rVV10, optB88-vdW and RPBE are single points on those structures. optB88-vdW is close kin to rev-vdW-DF2, so their agreement shows little. RPBE has no dispersion, so it binds large fragments too weakly, to the slab and to each other. A star marks what is adsorbed. Energies are electronic, with no zero-point energy unless they say so. PET-MAD ran with D3 dispersion. The slab is Ir48Si48, with its lowest 48 atoms held, in a cell of 1.57 nm² by 25 Å, with a dipole correction. Its k-mesh is 2×2 shifted for structures and 2×2 shifted for energies, which are extrapolated from a Gaussian smearing of 0.2 eV. Each energy had a search for lower electronic states. rev-vdW-DF2's also tested for a magnet, and the other methods have spin only where it found one. In a bond or a structure the slab's atoms are marked (s) and the layer's (l), and z is from the slab's highest atom under the layer alone. Atoms count as bonded within 1.22 times the sum of their covalent radii plus 0.1 Å, and hollows of different stacking aren't told apart. Wavenumbers are with the slab held still, so by the reduced mass the stretch of a bond to one of its atoms is too low, by up to about half where that atom is much the lighter. The layer is held still too, so the stretch of a heavy atom's bond to one of its light atoms can be several times too low. The layer serves as the surface. Its atoms stay near their places in the lowest arrangement found in which all touch the slab, and none of the slab's moves by over about 1.8 Å. Each energy is taken against that layer alone. Whatever the equation names is added to the whole layer. Whether such a layer would form, or last at a process's temperature, isn't tested here.", "the_layer_alone_in_rev-vdW-DF2": {"copies_by_their_bonds": {"Si to 2 Ir and 1 Si": 7, "Si to 1 Si": 7, "Si to 1 Ir and 1 Si": 6, "Si to 1 Ir and 2 Si": 3, "Si to 2 Ir": 1}, "contacts_of_bonding_length_between_copies": {"Si–Si": 36}}, "known_errors": ["Against 9 binding energies of H, O and small molecules on Ru, Rh and Ir, derived from measurements, the mean absolute error was 0.33 eV (29% of the mean size) in rev-vdW-DF2, 0.49 (43%) in r²SCAN+rVV10, 0.33 (29%) in optB88-vdW and 0.29 (25%) in RPBE. In rev-vdW-DF2, all of them were too strong. RPBE's error is mostly that of NH₃ and two alkanes, which it binds too weakly or not at all. In rev-vdW-DF2, 7 differences between them of over 0.2 eV (0.61 on average) were 25% off, and 100% had the right sign. So rev-vdW-DF2 missed our pass mark (0.2 eV and 25%, with differences under 50% off and 85% right in sign). Trends between faces are barely tested. No measured case had a halogen, a precursor or a large ligand, or was on Mo or a compound.", "That check is of clean faces. Among spectators only two values were checked, water's binding among O on Ru and CO's barrier to burning among O on Rh (with 0.44 of a layer, against the measured 0.5), and the mean absolute error was 0.18 eV (20% of the mean size) in rev-vdW-DF2, 0.33 (37%) in r²SCAN+rVV10, 0.18 (21%) in optB88-vdW and 0.27 (30%) in RPBE. These are too few for a pass.", "A lower arrangement may exist. A fragment that is no step's reactant has seldom had such a start.", "Of 161 random states and tops on covered faces, a search twice as long from another seed found one lower by over 0.1 eV for 29 (18%), by 1.12 eV at most, and only a higher one for 25. It found one for 1 of the 2 that had none.", "In 14 random cases with no spin in the narrower cells, VASP's r²SCAN+rVV10 gave the saddles' heights over their two ends within 0.008 eV of this program's on average (1.0% of their mean size), and 0.04 eV at worst."], "search": "The learned potential PET-MAD relaxed 32 starts, and then 16 changes to the lowest. Another learned potential relaxed the lowest again, with more starts. DFT relaxed 5 of the proposed structures.", "reaction": "H2O(g) → H2O*", "its_energy_eV": {"covered": {"rev-vdW-DF2": -0.41, "r²SCAN+rVV10": -0.56, "optB88-vdW": -0.47, "RPBE": -0.09, "range": "0.47 eV, 123% of their mean size (0.15 eV without RPBE)", "signs": "agree"}, "clean": {"rev-vdW-DF2": -0.73, "r²SCAN+rVV10": -0.92, "optB88-vdW": -0.68, "RPBE": -0.33}}, "rise_from_the_clean_face_eV": {"rev-vdW-DF2": 0.32, "r²SCAN+rVV10": 0.36, "optB88-vdW": 0.21, "RPBE": 0.23, "range": "0.15 eV, 54% of their mean size (0.15 eV without RPBE)", "signs": "agree"}, "in_rev-vdW-DF2": {"bonded": "O to 1 Si", "bonded_on_the_clean_face": "O to 1 Si", "bonds_to_the_slab_Å": {"O1–Si(l)": [2.02]}, "own_bonds_Å": {"O1–H2": 1.0, "O1–H3": 0.99}, "bader_charge_e": -0.07, "bader_charges_e": {"O1": -1.22, "H2": 0.57, "H3": 0.58}, "work_function_eV": {"the_layer_alone": 4.74, "with_it": 4.57}, "wavenumbers_cm-1": "84 125 207 275 608 704 1521 3199 3456", "structure_Å": "O1 0.00 0.00 3.70; H2 -0.48 -0.87 3.80; H3 -0.69 0.70 3.62; Si(l) 1.05 -0.16 1.98"}, "doubts": ["Some of these results are doubtful; see the notes after them."], "notes_on_the_results": {"doubts": ["H2O* moves an atom of the slab or the layer by 0.92 Å, so it doesn't simply lie on the face as that was cut.", "The layer itself may not last. In rev-vdW-DF2 a structure of it in which a copy rose out of contact with the slab lay 0.23 eV lower, and was set aside."]}, "run_times": ["a search for a fragment's layers with the learned potential PET-MAD (132 atoms): 5,184 s on 16 vCPUs (AMD EPYC).", "anneals by molecular dynamics, and relaxations with a learned potential, and not DFT (120 atoms): 86 s on one shared H100.", "relaxations with a learned potential, and not DFT, 2 runs (120 to 123 atoms): 2 to 23 s each on one shared H100.", "rev-vdW-DF2 relaxation of a slab in our DFT code, 10 runs (120 to 123 atoms): 123 to 730 s each on 16 vCPUs (AMD EPYC, Intel Xeon).", "rev-vdW-DF2 single point on a slab in our DFT code, with a search for lower electronic states, 4 runs (120 to 123 atoms): 84 to 463 s each on 16 vCPUs (AMD EPYC, Intel Xeon).", "a search for a fragment's poses with the learned potential PET-MAD (123 atoms): 358 s on 16 vCPUs (AMD EPYC).", "r²SCAN+rVV10 single point on a slab in our DFT code, with a search for lower electronic states, 2 runs (120 to 123 atoms): 218 to 247 s each on 16 vCPUs (Intel Xeon).", "optB88-vdW single point on a slab in our DFT code, with a search for lower electronic states, 2 runs (120 to 123 atoms): 53 to 89 s each on 16 vCPUs (Intel Xeon).", "RPBE single point on a slab in our DFT code, with a search for lower electronic states, 2 runs (120 to 123 atoms): 40 to 92 s each on 16 vCPUs (AMD EPYC, Intel Xeon).", "rev-vdW-DF2 force constants of an adsorbate by finite differences in our DFT code (123 atoms): 561 s on 16 vCPUs (AMD EPYC)."]}